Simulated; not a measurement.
{"formula": "C6H22Cl4N2Sn", "space_group": "P-1", "property": "relaxed structure and formation energy", "method": {"name": "r²SCAN+rVV10", "program": "dft", "known_error": "On molecular and organic crystals with hydrogen in our tests, none with a Hubbard U, it put 14 formation energies 0.1 eV per atom below their measured enthalpies, and made volumes 5% too small, on average. Its competing phases and elements may have used any of our builds. Put on one zero, their energies agreed within 0.13 meV per atom in nine of ten, but about one magnetic run in fifty ended in another state."}, "notes": ["The values with spin–orbit coupling rest on a further run, with no atom moved. All the others leave it out.", "The hull is built from a list of measured and predicted phases of these elements, in the same method. Most of those were relaxed by a learned potential and then loosely by DFT, which in a few left the potential's cell as it was.", "The formation energy leaves out zero-point energy, which matters with so much hydrogen, and in our tests those of compounds rich in N–H bonds lay 0.06 to 0.19 eV per atom below their measured enthalpies.", "The cohesive energy is relative to free atoms, and not to free molecules.", "An organic compound can lie far above the hull and still keep, since its bonds change only over high barriers.", "The groups are judged by their atoms' distances, and leave out bonds to metals.", "A label such as H1 counts that element's sites, in the structure's order.", "Our list of phases has no other structure of this formula, so none was compared.", "In a crystal of molecules, the gap in r²SCAN+rVV10 was typically 35 to 45% narrower than by G₀W₀ in our tests."], "structure": {"cell": {"a": 6.559, "b": 7.226, "c": 8.123, "alpha": 108.54, "beta": 98.49, "gamma": 93.7}, "sites": [["N", "2i", 0.2427, 0.6505, 0.2988], ["H", "2i", 0.0637, 0.731, 0.5003], ["H", "2i", 0.1202, 0.5585, 0.2089], ["H", "2i", 0.1979, 0.5216, 0.4902], ["H", "2i", 0.2013, 0.2808, 0.9135], ["H", "2i", 0.2186, 0.0443, 0.7602], ["H", "2i", 0.2417, 0.7875, 0.2836], ["H", "2i", 0.338, 0.7618, 0.5739], ["H", "2i", 0.3833, 0.1276, 0.9724], ["H", "2i", 0.4359, 0.4255, 0.2683], ["H", "2i", 0.4325, 0.3297, 0.6423], ["H", "2i", 0.4569, 0.5709, 0.1289], ["Sn", "1a", 0, 0, 0], ["C", "2i", 0.2077, 0.6677, 0.479], ["C", "2i", 0.2312, 0.1303, 0.8989], ["C", "2i", 0.4407, 0.5732, 0.2606], ["Cl", "2i", 0.1552, 0.6646, 0.8915], ["Cl", "2i", 0.2469, 0.0914, 0.3097]], "relaxed_in": "r²SCAN+rVV10", "before_relaxation": {"source": "a measured one from the Crystallography Open Database", "space_group": "P-1", "cell": {"a": 6.616, "b": 7.37, "c": 8.455, "alpha": 109.63, "beta": 98.34, "gamma": 92.81}, "sites": [["N", "2i", 0.2419, 0.6578, 0.2977], ["H", "2i", 0.0728, 0.736, 0.4834], ["H", "2i", 0.1424, 0.5737, 0.22], ["H", "2i", 0.1927, 0.5577, 0.4833], ["H", "2i", 0.2098, 0.2498, 0.9153], ["H", "2i", 0.225, 0.0434, 0.785], ["H", "2i", 0.2378, 0.7724, 0.2817], ["H", "2i", 0.3095, 0.7667, 0.5527], ["H", "2i", 0.3634, 0.1151, 0.9657], ["H", "2i", 0.4437, 0.4593, 0.2761], ["H", "2i", 0.4507, 0.3274, 0.6442], ["H", "2i", 0.4669, 0.5826, 0.1594], ["Sn", "1a", 0, 0, 0], ["C", "2i", 0.2007, 0.6816, 0.4691], ["C", "2i", 0.2311, 0.1182, 0.9033], ["C", "2i", 0.443, 0.5869, 0.2698], ["Cl", "2i", 0.1458, 0.6621, 0.8971], ["Cl", "2i", 0.2439, 0.0925, 0.2985]]}}, "values": {"formation_energy_eV_per_atom": -0.4, "energy_above_hull_meV_per_atom": 75, "cohesive_energy_eV_per_atom": 3.71, "band_gap_eV": 4.91, "gap_is_direct": true, "least_direct_gap_eV": 4.91, "density_g_per_cm3": 1.77, "volume_Å3_per_atom": 10.24, "magnetic_order": "none", "formation_energy_with_spin_orbit_eV_per_atom": -0.4, "band_gap_with_spin_orbit_eV": 4.91, "least_direct_gap_with_spin_orbit_eV": 4.91, "covalent_groups_of_non_metals_per_formula_unit": {"C2H8N": 2, "CH3": 2}, "dimensions_of_bonding": 0, "is_polar": false, "nearest_neighbours_Å": {"N–H": 1.03, "H–C": 1.09, "Sn–C": 2.13, "H–Cl": 2.14}, "neighbours": {"N": "2 H at 1.03 and 1.04 Å (108° apart) and 2 C at 1.48 Å (C–N–C 113°)", "H1, H3, H4, H5, H7, H8, H9, H10 and H11": "1 C at 1.09 Å", "H2 and H6": "1 N at 1.03 to 1.04 Å, facing 1 Cl at 2.14 to 2.21 Å (N–H···Cl 158 to 168°)", "Sn": "2 C at 2.13 Å (180° apart) and 4 Cl (2 at 2.63 and 2 at 2.64 Å)", "C1 and C3": "3 H at 1.09 Å and 1 N at 1.48 Å", "C2": "3 H at 1.09 Å and 1 Sn at 2.13 Å", "Cl1 and Cl2": "1 H at 2.14 to 2.21 Å (bonded to another atom) and 1 Sn at 2.63 to 2.64 Å"}, "lowest_mixture_of_other_formulas": [{"formula": "CH4", "space_group": "I-43m", "share_of_atoms": 0.5, "formation_energy_eV_per_atom": -0.258, "structure_is_from": "the Materials Project"}, {"formula": "NH4Cl", "space_group": "P-43m", "share_of_atoms": 0.343, "formation_energy_eV_per_atom": -0.706, "structure_is_from": "the Materials Project"}, {"formula": "SnCl2", "space_group": "Pnma", "share_of_atoms": 0.086, "formation_energy_eV_per_atom": -1.218, "structure_is_from": "the Materials Project"}, {"formula": "C", "share_of_atoms": 0.071}], "energy_above_that_mixture_meV_per_atom": 75}, "measured": ["Measured at 297 K: a = 6.616 Å, b = 7.370 Å, c = 8.455 Å, α = 109.63°, β = 98.34° and γ = 92.81° (Diop et al., Acta Crystallographica E, 2011; COD 2230231). The relaxed volume is 6.2% smaller. In the measured cell, the relaxed fractional coordinates put every atom but H within 0.16 Å of its measured place, and every H within 0.30 Å. A measured place of H is often rough, above all where it was found with X-rays, which hardly see H and put it too near the atom that it is bonded to.", "Measured: volume 10.92 Å³/atom (297 K, diffraction)."], "notes_on_the_results": {"notes": ["DFT reaches this structure both by itself and after a learned potential has taken the relaxation's first steps. No distortion of lower symmetry was looked for, except any that an order of spins or orbitals brings, so the crystal may be unstable against one.", "Its volume ends 6% smaller than in the measured structure from which it began. The calculation leaves out thermal and zero-point expansion.", "The strongest bonds, judged by their lengths, form separate SnC₂H₆Cl₄ and C₂H₈N groups, and the shortest contact between those is H–Cl at 2.14 Å. Between atoms other than H it is N–Cl at 3.16 Å.", "The formation energy is relative to N₂ molecules, H₂ molecules, grey Sn, graphite and Cl₂ molecules.", "The relaxed crystal is itself among the listed phases, one from the Materials Project, and the Materials Project or the COD lists a sample in its space group.", "No moments survive from a start with parallel spins.", "The band gap is direct, at Γ. The valence bands are as high at a point near k = (0.17, −0.05, 0.13), to within 0.01 eV. Here k is in the reciprocal axes of the conventional cell."]}, "run_times": {"relaxation_and_ground_state": ["The learned potential PET-MAD, first guess at the structure, which DFT may not use (35 atoms): 22 s on 4 vCPUs (AMD EPYC).", "r²SCAN+rVV10 single point, 3 runs (35 atoms): from 4 s (18 k-points) to 9 s (30 k-points, spin-polarised) on 16 vCPUs (AMD EPYC), summing to 21 s.", "r²SCAN+rVV10 relaxation, 3 runs (35 atoms): from 13 s (18 k-points, 8 steps) to 18 s (120 k-points, 2 steps) on 16 vCPUs (AMD EPYC), summing to 48 s.", "r²SCAN+rVV10 single point with band energies, 2 runs (35 atoms, 30 k-points): 7 s (bands at 30 k-points) and 18 s (bands at 113 k-points) on 16 vCPUs (AMD EPYC).", "r²SCAN+rVV10+SOC single point with band energies (35 atoms, 18 k-points, bands at 12 k-points): 11 s on 16 vCPUs (AMD EPYC).", "Together these used 29 vCPU-minutes."]}}